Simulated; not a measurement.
{"formula": "Sc4Ru3Rh", "space_group": "I4/mmm", "property": "optical response and colour of a metal", "method": {"name": "r²SCAN", "program": "dft", "known_error": "In our tests on 21 metals, its reflectance near 633 nm missed the measured one by 4 percentage points in the median, but by 19 to 28 in copper, TiN and AuAl₂, and in an earlier test by 38 in VN."}, "notes": ["The spectrum is that of independent particles, without local fields or spin–orbit coupling. The free electrons' damping isn't calculated, but taken as 0.1 eV. The transitions between bands are smeared by 0.1 eV, and their lifetimes, which would smooth peaks and dips, are left out.", "A reflectance is a flat surface's at normal incidence, and the colour is that of its mirror reflection in daylight. They and ε are means over polarisations. The film is free-standing and has that mean ε, and the sunlight is AM1.5G. The sphere is far smaller than the wavelength, and a value for a range is a mean over photon energy. The dip is the lowest clear local minimum from 390 to 750 nm, and its place is only rough.", "The lowest plasmon is taken as the first energy at which ε₁ rises through zero with an ε₂ under 2, or under 5 if that zero is sharp. The strongest peak of energy loss can lie far higher. Over 8 eV ε₁ often grazes zero, so the plasmon can be many eV wide, and another zero could have counted. Its energy hasn't been tested against measurement."], "structure": {"cell": {"a": 4.518, "c": 12.788}, "sites": [["Sc", "8g", 0, 0.5, 0.1264], ["Ru", "2a", 0, 0, 0], ["Ru", "4e", 0, 0, 0.2498], ["Rh", "2b", 0, 0, 0.5]], "relaxed_in": "r²SCAN", "starting_structure": "a calculated one from the Alexandria database"}, "values": {"unscreened_plasma_energy_of_free_electrons_eV": 6.61, "least_unscreened_plasma_energy_over_polarisations_eV": 6.35, "polarisation_of_plasmon_and_onset": "none, as they are those of the mean ε", "lowest_plasmon_eV": 11.07, "interband_onset_eV": null, "reflectance_percent": {"450 nm": 39, "550 nm": 41, "633 nm": 36, "650 nm": 36}, "permittivity_at_633_nm": {"ε1": 3.4, "ε2": 9.7}, "dip_in_reflectance": {"wavelength_nm": 650, "reflectance_percent": 36}, "interband_ε2": {"0.5 eV": 34, "0.75 eV": 17, "1 eV": 8.4, "1.25 eV": 5.2, "1.5 eV": 6.0, "2 eV": 9.7, "3 eV": 11, "5 eV": 13}, "colour_CIELAB": {"L*": 70, "a*": -4, "b*": 1, "C*": 4}, "sunlight_absorbed_by_an_opaque_piece_percent": 41, "daylight_through_a_10_nm_film_percent": 36, "width_of_hyperbolic_range_eV": 0.0, "absorption_of_a_small_sphere_in_water_um2_per_um3": {"400 to 700 nm": 15, "700 to 1350 nm": 9.8}, "mean_interband_ε2_from_800_to_2500_nm": 12}, "ground_state": {"method": "r²SCAN", "program": "dft", "energy_above_hull_meV_per_atom": 0, "magnetic_order": "none"}, "notes_on_the_results": {"notes": ["The free electrons' plasma energy is 6.61 eV (6.7 across c and 6.4 along c). The mean ε₁ first rises through zero at 1.78 eV, but with an ε₂ of 8.2 that is too damped to count as a plasmon. The lowest zero that is sharp, or has little loss, is the plasmon at 11.07 eV.", "Up to 8 eV, the mean ε₂ of the transitions between bands has a local peak of 21 at 4.1 eV. It is already over 1 at 0.3 eV, the lowest energy that is looked at, so no onset is given. A clear window, in which it stays under 1 just above the plasmon, is looked for only where the plasmon lies under 5 eV.", "At 633 nm, depending on the polarisation, it reflects 35% across c and 40% along c, a contrast of 6 points by the unrounded values.", "Between 0.5 and 5 eV, a small sphere of it in water absorbs with its most prominent peak at 1.64 eV, where its cross-section for each volume is 23 μm² per μm³ and ε is −2.6 + 7.0i for the polarisation that absorbs most. By 5 eV that cross-section has risen further, to 39. The sphere's plasmon needs ε₁ near −3.5 and a small ε₂.", "From 1.73 eV to 1.80 eV, ε₁ is negative for one polarisation and positive for another. But to count as hyperbolic it has to be larger in size than ε₂ in both, and no such range is 0.05 eV wide. Within that stretch it comes nearest at 1.76 eV, where ε is −1.1 + 7.9i across c and 0.99 + 8.5i along c."]}, "run_times": {"this_property": ["r²SCAN single point with independent-particle optics (8 atoms, 512 k-points, 136 bands, k·p interpolation between the k-points): 1.9 min on 4 vCPUs (AMD EPYC)."]}}